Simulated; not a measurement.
{"formula": "Ni5AlSb", "space_group": "P4/mmm", "property": "band gap", "method": {"name": "HSE06, without phonons or spin–orbit coupling, but for the values that name the coupling", "program": "dft", "known_error": "In our tests HSE06 closed several narrow gaps, of up to 0.3 eV, and an optical one of 0.75 eV. A zero can also be false where the real crystal has a lower symmetry."}, "structure": {"cell": {"a": 3.605, "c": 6.935}, "sites": [["Ni", "1a", 0, 0, 0], ["Ni", "4i", 0, 0.5, 0.2431], ["Al", "1c", 0.5, 0.5, 0], ["Sb", "1b", 0, 0, 0.5]], "relaxed_in": "r²SCAN", "starting_structure": "a calculated one from the Open Quantum Materials Database"}, "values": {"band_gap_eV": 0.0, "band_gap_with_spin_orbit_eV": 0.0}, "ground_state": {"method": "r²SCAN", "program": "dft", "energy_above_hull_meV_per_atom": 49, "band_gap_eV": 0.0, "band_gap_with_spin_orbit_eV": 0.0, "magnetic_order": "none"}, "notes_on_the_results": {"notes": ["When HSE06 is made self-consistent with spin–orbit coupling, there is still no gap."]}, "run_times": {"this_property": ["HSE06 single point with band energies (7 atoms, 216 k-points, bands at 5 k-points): 18 s on 16 vCPUs (AMD EPYC).", "r²SCAN+SOC single point with band energies (7 atoms, 294 k-points, with a search for the band edges over many further k-points): 13 s on 16 vCPUs (AMD EPYC).", "HSE06+SOC single point with band energies (7 atoms, 216 k-points, bands at 2 k-points): 2.2 min on 16 vCPUs (AMD EPYC).", "Together these used 43 vCPU-minutes."]}}